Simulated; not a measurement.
{"formula": "SmMn(SeO3)2Cl", "space_group": "P-1", "property": "lattice thermal conductivity", "of": {"temperature_K": 300}, "method": {"name": "the phonons' Boltzmann equation with three-phonon, four-phonon and isotope scattering but none by spins, and wave-like tunnelling between branches, on forces from r²SCAN+U", "program": "Our DFT code, phono3py 4.13 and FourPhonon 1.3, with our own scripts for the force constants", "known_error": "In our test of r²SCAN near 300 K on 7 crystals with such strongly damped phonons, it was typically a factor of 1.4 from the measured value, and mostly too low. None of those was a metal or a magnet, or held hydrogen."}, "notes": ["The conductivity is a mean over directions, for the perfect lattice as it is at 0 K, whether or not that survives to this temperature.", "The force constants were fitted to the forces in 142 randomly displaced supercells, with Born charges found by perturbation theory in our DFT code with PBEsol+U, on the crystal as relaxed in that, with a U of 3.9 eV on Mn.", "The forces are those of the ferromagnetic state that was calculated, at 0 K. Heat that the spins carry is left out, and so is their scattering of phonons. That scattering would lower the lattice's part, above all where the spins are disordered. In our test at 300 K, MnF₂, MnO and MnTe, and NiO and Fe₂O₃ with a U, came out at 0.7 to 1.4 times their measured conductivities, but Cr₂O₃ at 3.4 times.", "The strongest bonds set the cubic forces' share, which says little of a loosely held atom.", "The carriers' medians are weighted by the heat that each mode carries, and that of the free path needn't be the product of the other two. These medians follow whichever modes still carry the heat, so more scattering can raise them.", "Branches are counted from the lowest at each wavevector.", "The phonons' mesh has 343 wavevectors, and a listed mode's share of the heat is that of all its equivalent wavevectors together. The modes nearest Γ also stand for the longer waves that the mesh misses, so their shares, and those of the lowest frequencies, depend on the mesh.", "Tunnelling between branches is in the conductivity, and is left out of the shares of the heat and of the medians.", "The 4f levels of Sm, which scatter phonons and hold heat in a real crystal, are left out.", "An element's sites are numbered in the order in which the structure lists them.", "The heat capacity and the diffusivity too are the vibrations' alone.", "Wavevectors q are in the reciprocal axes of the conventional cell.", "Our tests of these vibrations against measurement had no crystal with a partly filled 4f shell in the core.", "The remaining notes are on the crystal's structure and ground state.", "Sm is calculated as trivalent, with its 4f electrons held in the core, so their moment and levels are left out. Its PAW file is pslibrary's, regenerated with an added f projector that was set by agreement with VASP.", "Sm's empty 4f level may really lie below the conduction band, and narrow the gap.", "In our tests on oxides of divalent Mn or Ni, the gap in r²SCAN with a U was mostly too narrow, by up to 1.8 eV.", "r²SCAN+U can choose the wrong magnetic order, or give one to a crystal that really has none."], "caution": "Some of these results are doubtful; see the notes after them.", "structure": {"cell": {"a": 7.019, "b": 7.245, "c": 8.055, "alpha": 86.63, "beta": 71.8, "gamma": 64.28}, "sites": [["Sm", "2i", 0.1812, 0.1693, 0.4682], ["Mn", "2i", 0.1962, 0.0962, 0.9793], ["Se", "2i", 0.1796, 0.5249, 0.1827], ["Se", "2i", 0.2967, 0.7389, 0.6825], ["Cl", "2i", 0.4355, 0.851, 0.169], ["O", "2i", 0.0825, 0.2762, 0.7772], ["O", "2i", 0.0916, 0.8938, 0.5997], ["O", "2i", 0.125, 0.3156, 0.1863], ["O", "2i", 0.1727, 0.8292, 0.8987], ["O", "2i", 0.1834, 0.5234, 0.3933], ["O", "2i", 0.4469, 0.8773, 0.6136]], "relaxed_in": "r²SCAN+U (U = 1.7 eV on Mn)", "starting_structure": "a measured one from the Crystallography Open Database"}, "values": {"conductivity_W_per_m_K": 1.5, "conductivity_by_axis_W_per_m_K": {"a": 1.7, "b": 1.4, "c": 1.5}, "principal_conductivities_W_per_m_K": [1.2, 1.4, 1.7], "isotopically_pure_conductivity_W_per_m_K": 1.5, "conductivity_in_100_nm_grains_W_per_m_K": 1.2, "conductivity_by_axis_within_one_100_nm_grain_W_per_m_K": {"a": 1.4, "b": 1.2, "c": 1.3}, "frequency_below_which_heat_is_carried_in_100_nm_grains_cm-1": {"50%": 45, "90%": 143}, "percent_of_heat_by_the_lowest_three_branches_in_100_nm_grains": 69, "lattice_thermal_diffusivity_mm2_per_s": 0.71, "isochoric_heat_capacity_MJ_per_m3_K": 2.07, "heat_carriers": {"median_free_path_nm": 17, "median_speed_km_per_s": 2.1, "median_lifetime_ps": 6.8, "percent_of_heat_capacity_that_carries_half_the_heat": 0.61}, "frequency_below_which_heat_is_carried_cm-1": {"50%": 38, "90%": 128}, "percent_of_heat_by_frequency_cm-1": {"0 to 20": 14, "20 to 40": 38, "40 to 60": 21, "60 to 80": 7, "80 to 100": 4, "100 to 120": 4, "120 to 140": 3, "140 to 160": 2, "160 to 180": 1, "over 180": 5}, "percent_of_heat_by_branch": {"1": 25, "2": 25, "3": 26, "4": 3, "5": 3, "6": 1, "7 to 66": 17}, "modes_that_carry_the_most_heat": [{"branch": 3, "at": "q = (0, 0, 1/7)", "equivalent_wavevectors": 2, "frequency_cm-1": 25, "speed_km_per_s": 3.9, "lifetime_ps": 26, "percent_of_heat": 3.9}, {"branch": 2, "at": "q = (1/7, 1/7, 0)", "equivalent_wavevectors": 2, "frequency_cm-1": 22, "speed_km_per_s": 2.6, "lifetime_ps": 32, "percent_of_heat": 2.6}, {"branch": 3, "at": "q = (0, 1/7, 0)", "equivalent_wavevectors": 2, "frequency_cm-1": 28, "speed_km_per_s": 3.6, "lifetime_ps": 16, "percent_of_heat": 2.4}, {"branch": 2, "at": "q = (0, 0, 1/7)", "equivalent_wavevectors": 2, "frequency_cm-1": 16, "speed_km_per_s": 2.6, "lifetime_ps": 32, "percent_of_heat": 2.2}, {"branch": 3, "at": "q = (1/7, 0, 1/7)", "equivalent_wavevectors": 2, "frequency_cm-1": 38, "speed_km_per_s": 4.2, "lifetime_ps": 11, "percent_of_heat": 2.1}, {"branch": 3, "at": "q = (1/7, 1/7, 1/7)", "equivalent_wavevectors": 2, "frequency_cm-1": 41, "speed_km_per_s": 4.3, "lifetime_ps": 10, "percent_of_heat": 2.1}, {"branch": 3, "at": "q = (1/7, 0, 0)", "equivalent_wavevectors": 2, "frequency_cm-1": 36, "speed_km_per_s": 4.3, "lifetime_ps": 9.7, "percent_of_heat": 2.1}, {"branch": 3, "at": "q = (1/7, 1/7, 0)", "equivalent_wavevectors": 2, "frequency_cm-1": 36, "speed_km_per_s": 4.3, "lifetime_ps": 8.3, "percent_of_heat": 1.9}], "heat_capacity_weighted_anharmonic_linewidth_percent_of_frequency": 4.1, "cubic_forces_at_classical_thermal_displacements_percent_of_harmonic": 16, "four_phonon_percent_of_heat_carrying_phonons_scattering": 9, "tunnelling_percent_of_conductivity": 24}, "ground_state": {"method": "r²SCAN+U", "program": "our DFT code", "energy_above_hull_meV_per_atom": 0, "magnetic_order_without_4f_moments": "ferromagnetic", "kind_of_order_is_decided_in_this_method": false}, "notes_on_the_results": {"notes": ["The direction of the lowest principal value lies 19° from the normal to a and c.", "The conductivity would be 8% higher without four-phonon scattering, and unchanged in the relaxation-time approximation.", "Our own correction for the longest sound waves, which phono3py's mesh samples poorly, gives 13% of the conductivity.", "The grains' walls are taken to scatter every phonon. The conductivity in grains includes 0.36 W/(m K) of tunnelling, which was calculated again with the walls' scattering added to the modes' widths. The values by axis within one grain include tunnelling.", "Tunnelling isn't calculated again for the mean values without four-phonon scattering and with one isotope of each element, but is held at 0.36 W/(m K).", "By the fitted force constants, the lowest optical mode at Γ is 67 cm⁻¹, with 39% of its kinetic energy on Se (23% on Se2 and 16% on Se1), 35% on O (12% on O4 and 11% on O6), 13% on Mn and 11% on Sm; and the lowest mode of the waves that double the cell, at q = (0, 1/2, 0), is 34 cm⁻¹, with 33% of its kinetic energy on Sm, 29% on Se (25% on Se2), 16% on O and 15% on Mn. Under 40 cm⁻¹ the fit can be off by tens of cm⁻¹, and can hide a weak instability. A mode can be low because its atoms are heavy, so these shares needn't show which atom is held most loosely.", "At 300 K its phonons are strongly damped. Heat then also shifts their frequencies, which is left out, and can change the value by a third or more.", "A separate calculation of its harmonic spectrum, by frozen waves, found no imaginary mode at its own wavevectors.", "The remaining notes are on the crystal's structure and ground state.", "The magnetic order is undecided, since the lowest states are too close to rank with confidence.", "The gap depends on the order: in r²SCAN+U and on the same k-points, another state, with opposed spins and no net moment, has a gap that is 0.06 eV wider."]}, "run_times": {"this_property": ["Drawing of randomly displaced supercells: 4 s on 4 vCPUs (Intel Xeon).", "Our DFT code, r²SCAN+U single point, 146 runs (spin-polarised): from 7 s (66 atoms, 2 k-points) to 5.7 min (110 atoms, 2×2×2 k-mesh) on 16 vCPUs, summing to 85 min.", "Our DFT code, PBEsol+U single point, 2 runs (22 atoms, spin-polarised): 22 s (36 k-points) and 33 s (120 k-points) on 16 vCPUs.", "Our DFT code, PBEsol+U relaxation (22 atoms, 36 k-points, spin-polarised, 8 steps): 66 s on 16 vCPUs (AMD EPYC).", "Our DFT code, PBEsol+U single point with band energies, 3 runs (22 atoms, 120 k-points, spin-polarised): from 34 s (bands at 30 k-points) to 2.5 min (bands at 126 k-points) on 16 vCPUs, summing to 4.6 min.", "Our DFT code, PBEsol+U DFPT permittivity and Born charges with their ground state (22 atoms, 36 k-points, 4×4×4 k-mesh for the field's response in a reduced basis, spin-polarised): 6.8 min on 16 vCPUs (Intel Xeon).", "phono3py and FourPhonon, phonon Boltzmann transport with three-phonon scattering and randomly sampled four-phonon processes, after a fit of force constants to given forces (22 atoms, 343 three-phonon q-points): 17 min on 16 vCPUs (AMD EPYC).", "Together these used 31 vCPU-hours."]}}